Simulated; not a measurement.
{"formula": "K2OsBr6", "space_group": "C2/m", "property": "Mössbauer parameters", "of": {"nucleus": "189Os"}, "method": {"name": "r²SCAN+rVV10", "program": "dft", "known_error": "These runs use the DFT code's usual PAW data, as the ground state did."}, "notes": ["The parameters are for atoms at rest. Velocities are for the γ ray of 36.2 keV. The coupling is eQVzz, for the ground level's tabulated quadrupole moment Q of +860 mb (Stone, IAEA, INDC(NDS)-0833, 2021).", "The hyperfine field rests on the calculated magnetic order, leaves out its orbital and dipolar parts, which can be as large, and isn't given as a value. It has hardly been tested at this nucleus, and may be several times off.", "The isomer shift is against a source of ¹⁸⁹Ir, from the density at the nucleus by a straight line that is fitted to the measured shifts of 5 sites. So few sites, none of them in an alloy, make the known error itself unsure, and three of them are complex ions, which we calculated in salts of our own choice. We haven't compared this nucleus's calculated couplings with measured ones.", "Spin–orbit coupling is left out, which can move the gradients at and beside Os. In our tests it moved some heavy elements' by next to nothing, and Bi's in Bi₂Se₃ by over half.", "The gradients are those of the magnetic state, whose order, uneven filling of the orbitals or slight distortion can give a site a gradient or an asymmetry that the structure's symmetry forbids.", "The gradient at Os depends on how its open d shell is filled, which spin–orbit coupling, left out here, can change. In our tests on four salts of Fe with nearly degenerate d orbitals, the splittings were mostly 1.6 to 3 times too large.", "The remaining notes are on the crystal's structure and ground state.", "Without a U, the gap in r²SCAN+rVV10 of a compound with moments on an open d shell can be several times too narrow.", "The magnetic orders were compared without spin–orbit coupling, which is strong on Os, and can change which is lowest.", "r²SCAN+rVV10 can choose the wrong magnetic order, or give one to a crystal that really has none."], "caution": "The crystal's structure or ground state is in some doubt; see the notes after the results.", "values": {"sites": {"Os": {"isomer_shift_mm_per_s": 1.0, "quadrupole_coupling_mm_per_s": 24.71, "Vzz_1e21_V_per_m2": 34.7, "asymmetry": 0.1, "Vzz_axis": "towards a neighbouring Br", "contact_hyperfine_field_T": null}}}, "structure": {"cell": {"a": 12.057, "b": 7.379, "c": 7.605, "beta": 128.09}, "sites": [["K", "4i", 0.2485, 0, 0.7353], ["Os", "2a", 0, 0, 0], ["Br", "4i", 0.2559, 0, 0.303], ["Br", "8j", 0.03, 0.2386, 0.798]], "relaxed_in": "r²SCAN+rVV10", "starting_structure": "a calculated one from the Open Quantum Materials Database"}, "ground_state": {"method": "r²SCAN+rVV10", "program": "dft", "energy_above_hull_meV_per_atom": 0, "magnetic_order": "antiferromagnetic"}, "notes_on_the_results": {"notes": ["At Os the calculation gives a contact hyperfine field of size 42.4 T.", "By Löwdin's projections in the DFT code, Os's d orbitals hold 6.52 electrons, and dxy + dx²−y² − (dxz + dyz)/2 − dz² is +0.63, with z along the axis of Vzz. These counts move charge from anions to cations, so they compare only between sites with like neighbours, and to about 0.03 electron. A positive imbalance makes Vzz more positive, but uneven p orbitals, which aren't counted, often outweigh it.", "The remaining notes are on the crystal's structure and ground state.", "By the formula's charges, its Os has four 5d electrons, and in an octahedron spin–orbit coupling usually leaves such an ion with no moment (J = 0). So the real crystal may well have no moments on Os, and no order of them. In our tests K₂OsBr₆ and Ba₂YIrO₆ kept their moments even with the coupling, though both are really non-magnetic (Warzanowski et al., doi:10.1103/PhysRevB.108.125120, 2023; and Hammerath et al., arXiv:1707.06027, 2017)."]}, "run_times": {"this_property": ["r²SCAN+rVV10 single point with electric field gradients (18 atoms, 72 k-points, spin-polarised): 3.5 min on 4 vCPUs (Intel Xeon).", "r²SCAN+rVV10 single point (18 atoms, 72 k-points, spin-polarised): 76 s on 16 vCPUs (Intel Xeon).", "Together these used 34 vCPU-minutes."]}}